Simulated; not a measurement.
{"formula": "FeRhAs4", "space_group": "P2/m", "property": "relaxed structure and formation energy", "method": {"name": "r²SCAN", "program": "dft", "known_error": "On magnetic metals in our tests, it missed measured formation enthalpies by 0.08 eV per atom and volumes by 2% on average. Its competing phases and elements may have used any of our builds. Put on one zero, their energies agreed within 0.13 meV per atom in nine of ten, but about one magnetic run in fifty ended in another state."}, "notes": ["A learned potential took the relaxation's first steps, and DFT finished it. No distortion of lower symmetry was looked for, except any that an order of spins or orbitals brings, so the crystal may be unstable against one.", "The hull is built from a list of measured and predicted phases of these elements, in the same method. Most of those were relaxed by a learned potential and then loosely by DFT, which in a few left the potential's cell as it was.", "In our tests the cohesive energies of 22 transition metals missed by 0.4 eV per atom on average, and a compound carries its elements' errors in proportion.", "The states at the Fermi level are averaged over about 0.1 eV.", "A label such as As1 counts that element's sites, in the structure's order.", "Our list of phases has no other structure of this formula, so none was compared.", "r²SCAN puts the magnetic metals Cr, Fe and Co too low in energy beside many of their compounds, so one that has been made can seem unstable, most of all where that element is among its competing phases. In our tests, the formation energies of CoSb, Co₂P, Zr₂Co, HfCo₂, FeGe, FeSi and Cr₃Si lay about 0.1 to 0.2 eV per atom above measured ones, but those of Pt's alloys with Cr or Fe (CrPt₃, FePt, FePt₃ and Fe₃Pt) lay about as far below.", "r²SCAN can give a metal moments that are too large, or that the real one lacks, and can choose the wrong order."], "caution": "Some of these results are doubtful; see the notes after them.", "structure": {"cell": {"a": 5.274, "b": 3.066, "c": 6.057, "beta": 89.9}, "sites": [["Fe", "1a", 0, 0, 0], ["Rh", "1h", 0.5, 0.5, 0.5], ["As", "2m", 0.1677, 0, 0.6419], ["As", "2n", 0.3133, 0.5, 0.1257]], "relaxed_in": "r²SCAN", "before_relaxation": {"source": "a calculated one, made by putting other elements into a structure from the Materials Project or the Crystallography Open Database and relaxing it with the learned potential PET-OMat", "space_group": "P2/m", "cell": {"a": 5.348, "b": 3.035, "c": 6.095, "beta": 90.15}, "sites": [["Fe", "1a", 0, 0, 0], ["Rh", "1h", 0.5, 0.5, 0.5], ["As", "2m", 0.1673, 0, 0.6433], ["As", "2n", 0.3133, 0.5, 0.1263]]}}, "values": {"formation_energy_eV_per_atom": -0.333, "energy_above_hull_meV_per_atom": 31, "cohesive_energy_eV_per_atom": 3.93, "band_gap_eV": 0.0, "states_at_fermi_level_per_eV_per_atom": 0.28, "unenhanced_sommerfeld_coefficient_mJ_per_K2_per_mol_of_atoms": 0.65, "density_g_per_cm3": 7.77, "volume_Å3_per_atom": 16.32, "magnetic_order": "antiferromagnetic", "kind_of_order_is_decided_in_this_method": true, "net_moment_μB_per_formula_unit": 0.0, "dimensions_of_bonding": 3, "is_polar": false, "nearest_neighbours_Å": {"Fe–As": 2.34, "Rh–As": 2.47}, "neighbours": {"Fe": "6 As (2 at 2.34 and 4 at 2.38 Å) [FeAs₆ octahedron, angles 80 to 100°]", "Rh": "6 As (2 at 2.47 and 4 at 2.48 Å) and 2 Rh at 3.07 Å [RhAs₆ octahedron, angles 76 to 104°]", "As1": "1 Fe at 2.34 Å, 1 As at 2.47 Å and 2 Rh at 2.48 Å", "As2": "2 Fe at 2.38 Å, 1 Rh at 2.47 Å and 1 As at 2.49 Å"}, "shortest_distances_of_other_pairs_Å": {"Fe–Fe": 3.07}, "lowest_mixture_of_other_formulas": [{"formula": "RhAs3", "space_group": "Im-3", "share_of_atoms": 0.667, "formation_energy_eV_per_atom": -0.493, "structure_is_from": "the Materials Project"}, {"formula": "FeAs", "space_group": "Pnma", "share_of_atoms": 0.333, "formation_energy_eV_per_atom": -0.105, "structure_is_from": "the Materials Project"}], "energy_above_that_mixture_meV_per_atom": 31}, "notes_on_the_results": {"notes": ["Through its 6 As, Fe shares edges with 2 Fe, and corners with 8 Rh. Through its 6 As, Rh shares edges with 2 Rh, and corners with 8 Fe.", "The formation energy is relative to ferromagnetic bcc Fe, fcc Rh and black As (not its usual form).", "In its magnetic order, a distortion shifts atoms by up to 0.04 Å, which is averaged out in the structure that is given.", "It has no gap, as the valence and conduction bands overlap, by at least 0.25 eV."]}, "run_times": {"relaxation_and_ground_state": ["r²SCAN single point, 11 runs (6 atoms): from 11 s (96 k-points, spin-polarised) to 38 s (512 k-points, spin-polarised, light settings) on 4 vCPUs (AMD EPYC), summing to 4.7 min.", "r²SCAN single point, 19 runs (spin-polarised): from 14 s (12 atoms, 240 k-points, light settings) to 64 s (24 atoms, 216 k-points) on 16 vCPUs (AMD EPYC), summing to 7.5 min.", "r²SCAN relaxation, 7 runs (spin-polarised): from 19 s (6 atoms, 378 k-points, 6 steps) to 59 s (24 atoms, 90 k-points, 6 steps) on 16 vCPUs (AMD EPYC), summing to 3.7 min.", "r²SCAN single point with band energies, 3 runs (24 atoms, 216 k-points, spin-polarised): from 72 s (bands at 35 k-points) to 2.0 min (bands at 150 k-points) on 16 vCPUs (AMD EPYC), summing to 4.5 min.", "Together these used 4.5 vCPU-hours."]}}